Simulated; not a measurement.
{"title": "Selective deposition: MoOCl₄ [tetrachlorooxomolybdenum] on a layer of the inhibitor Si(nPr)(OMe)₃ [trimethoxy(propyl)silane] on bare W(110)", "layer": {"each_molecule_binds_by": "Si(nPr)(OMe)₃ → SiC₅H₁₃O₂* + CH₂O* + ½ H₂", "molecules_in_the_full_cell": 3, "molecules_per_nm2": 2.0, "note": "The layer is taken as given here, whether or not it would form and last at a process's temperature."}, "notation": "A star marks what is bound to the surface, and an inhibitor's group is written as its formula in square brackets.", "series": [{"series": "Selective deposition: MoOCl₄ [tetrachlorooxomolybdenum] on a layer of Si(nPr)(OMe)₃ [trimethoxy(propyl)silane] on each surface", "what_changes": "the surface"}, {"series": "Selective deposition: each precursor on a layer of Si(nPr)(OMe)₃ [trimethoxy(propyl)silane] on bare W(110)", "what_changes": "the precursor"}, {"series": "Selective deposition: MoOCl₄ [tetrachlorooxomolybdenum] on a layer of each inhibitor on bare W(110)", "what_changes": "the inhibitor"}], "method": {"slab": "The slab was cut from the bulk crystal, with 4 atomic layers. The lowest 2 are held at the bulk's places. Its pattern was then repeated in a wider cell. Learned potentials proposed the layer's packing. For this record DFT relaxed all but the 42 held atoms of the slab's 159 (W₈₄Si₃C₁₈H₄₅O₉), in a periodic cell of 12.94 by 12.94 Å at 118° (1.48 nm²) that is 27.5 Å high. Those atoms and that height are the full layer's.", "dft": "Plane-wave PAW DFT, with a cutoff of 540 eV (around which the plane waves fade out), a 2×2 mesh of k-points shifted from Γ by 0.5 and 0.5 of a step, Gaussian smearing of 0.2 eV and a dipole correction. Each gas is one molecule in a box, at the same cutoff. Structures were converged on r²SCAN+rVV10's own forces, to 0.05 eV/Å, or at worst 0.1, unless a doubt says otherwise, by our optimiser, in which a learned potential only chooses the next point. Each energy is then a single point with a search for lower electronic states, magnetic ones included. The values in optB88-vdW and rev-vdW-DF2 are such single points on r²SCAN+rVV10's structures, and not those methods' own minima or saddles.", "search": "The structures were proposed by the potential PET-MAD (PET-MAD-S 1.6, learned from r²SCAN without spin), with D3(BJ) added. For binding, the whole precursor was dropped on the layer from up to 32 starts, and the lowest were briefly annealed with the layer. A reaction's own start counts as bound too, unless the potential's way in to it has a hump that would hinder it. A lower start behind such a hump is noted, or listed as a reaction if it binds by over 1.8 eV. Each search's energies count from the lowest, in DFT, of a few forms of the layer alone, among them any lower one that it had itself made. These reactions were searched, unless a note says otherwise: the sort that is fastest on the clean face and up to two others, at the roomiest places that the layer leaves, and the likeliest of a few sorts of attack on the inhibitor. For each, the precursor was lowered into the layer from up to 32 starts, held with its bonds half made, and annealed. The lowest structures were climbed to saddles, or scanned along those bonds. Where the top was low, the precursor was also drawn back out by stages, to look for a higher point on its way in. DFT then converged the best path's top and its products, but didn't follow the path between them. A saddle has a negative curvature in DFT along the reacting bonds, and may have soft unstable motions besides. Where none was reached, the top is a structure that springs held, without the springs' energy, which can lie above or below the true saddle. Where the way in has a top too, the values are for the one whose free energy at 500 K is estimated to be higher, and each rate takes whichever is higher by its own method and temperature. A second learned potential also annealed some of the best structures, and its structure is used where DFT found that clearly lower. A lower pose or path, or another reaction altogether, may exist.", "warnings": "The optimiser's points go through the program's interface for dynamics, which can warn of a trajectory's energy whenever the search jumps to an unrelated structure. A real change of electronic state at a given structure shows against its single point, and is then listed as a doubt.", "states": "All of these are r²SCAN+rVV10's, unless a key names another method. An atom's number is its place in the cell, and a bonded neighbour is any atom within about 1.3 times the sum of the covalent radii, which at a saddle can be a mere contact. Energies count from the surface before the step, with any arriving gas far away. Atoms' moments are Hirshfeld's. The dipole is the whole cell's, and is positive where its positive end is on top. The room above a site is the mean distance to the inhibitors' nearest heavy atom from points 1.5, 3 and 4.5 Å above it, each counted up to 6 Å. Positions are those of the precursor and the atoms that hold it, with the vacuum along +z.", "rates": "Rates are by transition-state theory, from each named method's energies on r²SCAN+rVV10's structures, with a value for each temperature. The spread is the range of the methods' logarithms. rev-vdW-DF2 and optB88-vdW are close kin, so their agreement shows little. Gases are ideal, with their translation, rigid rotation, symmetry number and spin. Vibrations from the clean face are r²SCAN+rVV10's harmonic ones for the same sort of state without the inhibitor, so they leave out any entropy that crowding takes. Estimated vibrations come from a rule of ours, which turns a gas's rigid motions into soft vibrations and is fitted to calculated ones, so their prefactors are only typical ones. On 919 calculated states, most of them outside that fit, it misses the free energy's thermal part by 12% on average (about 13-fold in a rate at 280 °C), and by far more with bulky ligands, so it's shifted to match a like calculated state where there is one. Every site is taken to cover 0.2 nm², to match the calculated one, to ignore its neighbours and to trap each molecule that strikes it while it's empty. Desorption follows from that by detailed balance. “At once” marks a constant over kT/h, about 10¹³ s⁻¹, where this theory fails and no spread is given. A reaction's rate is how fast an unreacted site is converted for good, if that were its only reaction. A product can fall back until its by-product leaves, or until a further step uses it up, which is assumed to take a second. Only the time that a site spends unreacted is counted, so a rate can exceed that step's. A reaction with no barrier, whose product lies below the bound molecule, is taken straight from the gas, with no wait as that molecule, so its rate is an upper limit. The rate includes the wait for a molecule, so it can't exceed the collisions, and methods that all reach that limit may still differ on the barrier. Tunnelling, other conformers and a weakly bound molecule's free gliding are left out, so the spread isn't the whole error. These are single steps on an ideal face, and not rates of growth."}, "known_errors": ["This method's transition states missed our check against measurements: r²SCAN+rVV10 put 18 of 19, mostly of small molecules on silicon and metals, lower against the gas than experiments do, and was off by 0.38 eV on average (76% of their mean size, or 3.7 decades in a rate at 250 °C), and rev-vdW-DF2 by 0.30 eV (59%). A second check judged r²SCAN+rVV10's mean errors by pass marks that we fixed beforehand. Its measurements are mostly of small molecules, and its desorptions mostly of weakly bound ones, near 200 K. The 55 free-energy barriers to desorption from metals were 22% off, mostly too high, which passes, but is no better than guessing one value for all (rev-vdW-DF2 was 30% off, mostly too low, and misses). Without Au and Ag r²SCAN+rVV10's error is 32%, which would miss. The 31 on bare oxides and graphite were 18% off, which passes (rev-vdW-DF2 was 29% off, and misses). The 20 prefactors of desorption were 1.5 decades off, mostly too high, which only just passes, but is no better than guessing one value for all. The 16 free-energy barriers to a first reaction on metals were 26% off, mostly too low, which misses (rev-vdW-DF2 was 26% off, mostly too low, and misses). The 14 free-energy barriers to a layer's decomposition on metals were 51% off, mostly too high, which misses, and is no better than guessing one value for all (rev-vdW-DF2 was 50% off, and misses). The worst was four times too high, in a perfect layer that left its fragments no free site, and 3 more layers gave no value. The 10 chances that a precursor reacts at a collision were 4.2 decades off, too high in 8, which misses, and is no better than guessing one value for all (rev-vdW-DF2 was 4.0 decades off, too high in 8, and misses). About half of those references are our estimates from the dose that saturates a face, whereas the calculation is for its best site. The 12 chances that H₂ or CH₄ reacts at a collision with a metal were 1.6 decades off, too high in 12, which passes (rev-vdW-DF2 was 1.0 decades off, too high in 10, and passes). The 43 full layers' densities were 27% off, which misses. On metals the outcome was right for 42 of 43 molecules that react on heating, and 18 of 27 that leave whole, which misses. Another 5 of its slowest cases hadn't ended. No rate was checked for a precursor of Mo, Ru or Hf, on a native oxide, or for any precursor on a layer.", "The layer is one packing in a small periodic cell, on an ideal slab, and a missing molecule repeats in every cell. A real layer has a range of gaps, and boundaries and dirt, and can spread aside to make room. A co-reactant can also change it, as by hydrolysing a silane's remaining ligands. So these numbers don't say whether a real film grows. No barrier in a layer has been checked against a measurement.", "Forty cases on layers were searched again, from another seed and with twice the effort. In r²SCAN+rVV10, 76 bound states moved by 0.06 eV on average (5% of the binding), and three were lower by 0.2 to 0.9 eV. 126 reactions' tops moved by 0.15 eV (13% of their mean distance from the gas's level): 12 were lower by 0.2 to 1.3 eV, and 14 higher by 0.2 to 1.0. So the fastest rate at 250 °C moved over a hundredfold on 17 of 75 faces. Both searches share their potentials and their rules for sites, and can miss the same path.", "Outside the rates, energies are electronic ones, extrapolated to no smearing, with no zero-point, thermal or entropy terms and no spin–orbit coupling. They hold for this slab and coverage, and the slab's size wasn't varied for this case.", "These are calculated steps on ideal slabs, and no forecast of whether or where a film grows, even where the methods agree. A rule that we built on such steps called 22 of 50 published cases of selective deposition rightly (44%), where always saying “no selectivity” gets 25."], "on_the_full_layer": {"the_layer_alone": {"room_above_the_roomiest_site_Å": 2.2, "work_function_eV": 2.89, "dipole_e_Å": 1.77}, "binding": {"doubts": ["Some of these results are doubtful; see the notes after them."], "value": {"quantity": "adsorption energy of the whole precursor, which is negative where it binds", "eV": {"r²SCAN+rVV10": -2.86, "optB88-vdW": -2.8, "rev-vdW-DF2": -2.47}, "agreement": "The slab's 3 methods with dispersion agree on the sign, and span 0.39 eV, or 14% of r²SCAN+rVV10's value."}, "held_by": "the charge that it has traded with the surface, with no bond or hydrogen bond, going by distances", "shortest_distances_Å": {"its Cl to an inhibitor's H": 2.76}, "height_of_its_Mo_above_the_undisturbed_layer's_highest_heavy_atom_Å": 0.1, "bader_charge_of_the_bound_molecule_e": -0.89, "notes_on_the_results": {"doubts": ["The bound precursor is partly or wholly an ion, with no bond to the face or the layer. Such ions repel, so this binding holds only for about one to a cell, and doesn't show that they would fill the sites. No hybrid checked that transfer of charge, which semilocal functionals tend to overstate."]}}, "reactions": [{"sort": "scission of its Mo–Cl bond", "equation": "MoOCl₄ → MoOCl₃* + Cl*", "outcome": "DFT converged a saddle, which in the learned potential leads from the whole precursor to the products.", "doubts": ["Some of these results are doubtful; see the notes after them."], "values": [{"quantity": "energy of the saddle, from the layer and the gas apart", "eV": {"r²SCAN+rVV10": -2.4, "optB88-vdW": -2.25, "rev-vdW-DF2": -1.97}, "agreement": "The slab's 3 methods with dispersion agree on the sign, and span 0.43 eV, or 18% of r²SCAN+rVV10's value."}, {"quantity": "barrier, from the bound precursor to the saddle", "eV": {"r²SCAN+rVV10": 0.45, "optB88-vdW": 0.55, "rev-vdW-DF2": 0.5}, "agreement": "The slab's 3 methods with dispersion span 0.10 eV, or 22% of r²SCAN+rVV10's value."}, {"quantity": "reaction energy with all the products on the surface, from the layer and the gas apart", "eV": {"r²SCAN+rVV10": -2.93, "optB88-vdW": -2.69, "rev-vdW-DF2": -2.44}, "agreement": "The slab's 3 methods with dispersion agree on the sign, and span 0.49 eV, or 17% of r²SCAN+rVV10's value."}], "states": [{"state": "the reaction's top", "energy_eV": -2.4, "lengths_Å": {"Mo160–Cl162": 2.68, "Cl162–W64": 4.07}, "height_of_its_Mo_above_the_undisturbed_layer's_highest_heavy_atom_Å": -0.6, "bonded_neighbours_Å": {"W64": "Si85 2.52, 10 W at 2.69 to 3.14", "Mo160": "O161 1.67, Cl165 2.31, Cl164 2.31, Cl163 2.32, Cl162 2.68", "Cl162": "Mo160 2.68, W82 2.89"}, "bader_charges_e": {"W64": -0.01, "Mo160": 2.12, "Cl162": -0.67}, "moments_muB": {"cell": 1.13, "W64": 0.0, "Mo160": 0.91, "Cl162": 0.02}, "work_function_eV": 4.32, "dipole_e_Å": 0.59}, {"state": "the products on the surface", "energy_eV": -2.93, "lengths_Å": {"Mo160–Cl162": 4.14, "Cl162–W64": 3.67}, "height_of_its_Mo_above_the_undisturbed_layer's_highest_heavy_atom_Å": 0.2, "bonded_neighbours_Å": {"W64": "Si85 2.52, 10 W at 2.67 to 3.15", "Mo160": "O161 1.69, Cl165 2.29, Cl164 2.33, Cl163 2.33", "Cl162": "W82 2.49, W65 2.53"}, "bader_charges_e": {"W64": -0.01, "Mo160": 1.97, "Cl162": -0.62}, "moments_muB": {"cell": 1.77, "W64": 0.0, "Mo160": 1.42, "Cl162": 0.0}, "work_function_eV": 4.61, "dipole_e_Å": 0.36}], "positions_Å": {"the reaction's top": "W64 2.33 3.79 12.67; W82 -0.36 5.41 12.69; Mo160 0.29 6.69 17.97; O161 1.87 7.21 17.92; Cl162 0.47 6.25 15.33; Cl163 -1.34 8.26 17.49; Cl164 -0.04 4.42 18.28; Cl165 -0.19 6.99 20.20"}, "notes_on_the_results": {"doubts": ["Its product has a MoOCl₃ with no bond to the face or the layer. Whether that would stay wasn't calculated.", "The search moved inhibitors by up to 2.4 Å across the face, and the energies include that. No barrier to those moves was calculated, so the layer may block more than this shows."]}}], "not_searched": ["No further reaction was searched, since in the learned potential the precursor reacts freely with the face itself."], "note_on_the_rates": "They have each molecule wait as the bound ion, whose coverage isn't known. For the gas meeting an empty site, which is an upper limit, the fastest has a log10 rate of 4.2 per site per second at 250 °C in r²SCAN+rVV10.", "rates": {"celsius": [250, 400, 550], "gas_pressure_Pa": 10, "log10_collisions_with_a_site_per_second": [4.2, 4.1, 4.1], "the_whole_molecule": {"vibrations": "estimated", "entropy_of_adsorption_J_per_mol_K_at_400_C_and_1_bar": -166, "desorption": {"log10_prefactor_per_second_at_400_C": 16.6, "arrhenius_activation_energy_eV_at_400_C": {"r²SCAN+rVV10": 2.71, "rev-vdW-DF2": 2.33, "optB88-vdW": 2.65}, "log10_rate_constant_per_second": {"r²SCAN+rVV10": [-9.6, -3.7, 0.0], "rev-vdW-DF2": [-5.9, -0.8, 2.3], "optB88-vdW": [-9.0, -3.3, 0.3], "spread": [3.7, 2.9, 2.3]}}, "log10_share_of_sites_taken_if_it_did_not_react": {"r²SCAN+rVV10": [0.0, 0.0, 0.0], "rev-vdW-DF2": [0.0, 0.0, 0.0], "optB88-vdW": [0.0, 0.0, 0.0], "spread": [0.0, 0.0, 0.0]}}, "reactions": [{"equation": "MoOCl₄ → MoOCl₃* + Cl*", "note": "By r²SCAN+rVV10 at 250 °C its product mostly falls back, so its rate rests on the assumed further step, and would be higher if that is quicker.", "vibrations": "from the clean face and estimated", "over_its_transition_state_from_the_bound_molecule": {"log10_prefactor_per_second_at_400_C": 11.8, "arrhenius_activation_energy_eV_at_400_C": {"r²SCAN+rVV10": 0.5, "rev-vdW-DF2": 0.54, "optB88-vdW": 0.59}, "log10_rate_constant_per_second": {"r²SCAN+rVV10": [7.1, 8.1, 8.8], "rev-vdW-DF2": [6.6, 7.8, 8.5], "optB88-vdW": [6.1, 7.4, 8.2], "spread": [1.0, 0.7, 0.6]}}, "log10_reverse_rate_constant_per_second": {"r²SCAN+rVV10": [7.6, 8.8, 9.6], "rev-vdW-DF2": [8.1, 9.3, 10.0], "optB88-vdW": [8.4, 9.5, 10.2], "spread": [0.8, 0.7, 0.6]}, "log10_rate_of_first_reaching_its_product_per_site_per_second": {"r²SCAN+rVV10": [4.2, 4.1, 4.1], "rev-vdW-DF2": [4.2, 4.1, 4.1], "optB88-vdW": [4.2, 4.1, 4.1], "spread": [0.0, 0.0, 0.0]}, "log10_rate_per_site_per_second": {"r²SCAN+rVV10": [-0.5, -0.7, -0.8], "rev-vdW-DF2": [-1.6, -1.5, -1.5], "optB88-vdW": [-2.3, -2.1, -1.9], "spread": [1.8, 1.4, 1.1]}}]}}, "on_the_layer_with_one_molecule_missing": {"the_layer_alone": {"room_above_the_roomiest_site_Å": 4.3, "work_function_eV": 3.3, "dipole_e_Å": 1.42}, "binding": {"value": {"quantity": "adsorption energy of the whole precursor, which is negative where it binds", "eV": {"r²SCAN+rVV10": -6.55, "optB88-vdW": -5.88, "rev-vdW-DF2": -5.85}, "agreement": "The slab's 3 methods with dispersion agree on the sign, and span 0.70 eV, or 11% of r²SCAN+rVV10's value."}, "held_by": "bonding of its Mo to the face's W, bonding of its O to the face's W and bonding of its Cl to the face's W", "shortest_distances_Å": {"its O to the face's W": 2.02, "its Mo to the face's W": 2.55}, "height_of_its_Mo_above_the_undisturbed_layer's_highest_heavy_atom_Å": -3.0, "bader_charge_of_the_bound_molecule_e": -2.42, "notes_on_the_results": {"doubts": ["The search met a form of the layer that lies 0.20 eV below the one that it was given, and its energies count from that."]}}, "reactions": [{"sort": "scission of its Mo–Cl bond", "equation": "MoOCl₄ → MoOCl₃* + Cl*", "outcome": "DFT converged a saddle. On the way in between the inhibitors, the potential found no hump that lay above both its own top of the reaction and a level 1.1 eV under the gas.", "doubts": ["Some of these results are doubtful; see the notes after them."], "values": [{"quantity": "energy of the saddle, from the layer and the gas apart", "eV": {"r²SCAN+rVV10": -6.51, "optB88-vdW": -5.76, "rev-vdW-DF2": -5.74}, "agreement": "The slab's 3 methods with dispersion agree on the sign, and span 0.77 eV, or 12% of r²SCAN+rVV10's value."}, {"quantity": "barrier, from the bound precursor to the saddle", "eV": {"r²SCAN+rVV10": 0.04, "optB88-vdW": 0.13, "rev-vdW-DF2": 0.11}, "agreement": "The slab's 3 methods with dispersion span 0.09 eV, about a value near zero."}, {"quantity": "reaction energy with all the products on the surface, from the layer and the gas apart", "eV": {"r²SCAN+rVV10": -7.05, "optB88-vdW": -6.3, "rev-vdW-DF2": -6.3}, "agreement": "The slab's 3 methods with dispersion agree on the sign, and span 0.75 eV, or 11% of r²SCAN+rVV10's value."}], "states": [{"state": "the reaction's top", "energy_eV": -6.51, "lengths_Å": {"Mo135–Cl137": 2.81, "Mo135–W73": 2.69, "Cl137–W73": 2.75}, "height_of_its_Mo_above_the_undisturbed_layer's_highest_heavy_atom_Å": -3.0, "bonded_neighbours_Å": {"W73": "O136 2.08, 10 W at 2.67 to 3.32, Mo135 2.69, Cl137 2.75", "Mo135": "O136 2.01, Cl139 2.34, Cl140 2.40, Cl137 2.81, W77 2.59, W73 2.69, W76 3.04", "Cl137": "W74 2.57, W69 2.74, W73 2.75, Mo135 2.81"}, "bader_charges_e": {"W73": 0.35, "Mo135": 1.12, "Cl137": -0.62}, "moments_muB": {"cell": 1.03, "W73": 0.0, "Mo135": 0.94, "Cl137": 0.02}, "work_function_eV": 3.76, "dipole_e_Å": 1.06}, {"state": "the products on the surface", "energy_eV": -7.05, "lengths_Å": {"Mo135–Cl137": 4.11, "Mo135–W73": 3.29, "Cl137–W73": 2.61}, "height_of_its_Mo_above_the_undisturbed_layer's_highest_heavy_atom_Å": -3.2, "bonded_neighbours_Å": {"W73": "O136 2.20, Cl137 2.61, 10 W at 2.72 to 3.19, Mo135 3.29", "Mo135": "O136 2.11, Cl139 2.38, Cl140 2.43, Cl138 2.58, W76 2.49, W77 2.51, W81 3.20, W73 3.29", "Cl137": "W74 2.50, W69 2.54, W73 2.61"}, "bader_charges_e": {"W73": 0.39, "Mo135": 1.05, "Cl137": -0.6}, "moments_muB": {"cell": 0.36, "W73": 0.0, "Mo135": 0.31, "Cl137": 0.0}, "work_function_eV": 3.81, "dipole_e_Å": 1.01}], "notes_on_the_results": {"doubts": ["Its saddle wasn't followed down to the reactants and the products.", "The search met a form of the layer that lies 0.20 eV below the one that it was given, and its energies count from that.", "Bonds that the equation doesn't show have changed in the reaction's top (Mo135–Cl138 parted), and its energy includes that."]}}, {"sort": "the reaction of a pose as DFT relaxed it", "equation": "MoOCl₄ → its products* (Mo–Cl parted)", "outcome": "A pose that the learned potential had reached from the gas, with springs keeping the precursor whole, reacted as DFT relaxed it. No barrier before that pose was searched for.", "values": [{"quantity": "reaction energy with all the products on the surface, from the layer and the gas apart", "eV": {"r²SCAN+rVV10": -6.8, "optB88-vdW": -6.19, "rev-vdW-DF2": -6.12}, "agreement": "The slab's 3 methods with dispersion agree on the sign, and span 0.68 eV, or 10% of r²SCAN+rVV10's value."}], "states": [{"state": "the products on the surface", "energy_eV": -6.8, "height_of_its_Mo_above_the_undisturbed_layer's_highest_heavy_atom_Å": -3.1, "bonded_neighbours_Å": {"Mo135": "O136 2.09, Cl140 2.37, Cl139 2.42, Cl138 2.51, W76 2.50, W77 2.72, W81 3.16"}, "bader_charges_e": {"Mo135": 1.08}, "moments_muB": {"cell": 0.8, "Mo135": 0.75}, "work_function_eV": 3.77, "dipole_e_Å": 1.05}], "positions_Å": {"the products on the surface": "W73 7.56 3.28 12.74; W75 10.45 -1.14 12.70; W76 10.23 1.61 12.67; W77 10.00 4.42 12.55; W80 12.94 0.01 12.62; W81 12.76 2.65 12.77; W82 12.55 5.47 12.67; Mo135 10.35 2.92 14.79; O136 11.28 4.66 14.09; Cl137 11.89 -0.77 14.75; Cl138 7.97 3.64 15.16; Cl139 12.70 2.54 15.26; Cl140 9.82 1.49 16.60"}, "notes_on_the_results": {"doubts": ["The search met a form of the layer that lies 0.20 eV below the one that it was given, and its energies count from that."]}}], "not_searched": ["No further reaction was searched, since in the learned potential the precursor reacts freely with the face itself."], "note_on_the_rates": "The bound precursor hardly leaves at these temperatures, so its metal is taken up however slowly it then reacts.", "rates": {"celsius": [250, 400, 550], "gas_pressure_Pa": 10, "log10_collisions_with_a_site_per_second": [4.2, 4.1, 4.1], "the_whole_molecule": {"vibrations": "estimated", "entropy_of_adsorption_J_per_mol_K_at_400_C_and_1_bar": -193, "desorption": {"log10_prefactor_per_second_at_400_C": 18.0, "arrhenius_activation_energy_eV_at_400_C": {"r²SCAN+rVV10": 6.42, "rev-vdW-DF2": 5.72, "optB88-vdW": 5.75}, "log10_rate_constant_per_second": {"r²SCAN+rVV10": [-43.9, -30.1, -21.4], "rev-vdW-DF2": [-37.2, -24.9, -17.1], "optB88-vdW": [-37.5, -25.1, -17.3], "spread": [6.7, 5.2, 4.3]}}, "log10_share_of_sites_taken_if_it_did_not_react": {"r²SCAN+rVV10": [0.0, 0.0, 0.0], "rev-vdW-DF2": [0.0, 0.0, 0.0], "optB88-vdW": [0.0, 0.0, 0.0], "spread": [0.0, 0.0, 0.0]}}, "reactions": [{"equation": "MoOCl₄ → MoOCl₃* + Cl*", "note": "By r²SCAN+rVV10 at 400 °C its product mostly falls back, so its rate rests on the assumed further step, and would be higher if that is quicker, as when its parts move apart on the metal or one of them desorbs.", "vibrations": "from the clean face and estimated", "over_its_transition_state_from_the_bound_molecule": {"log10_prefactor_per_second_at_400_C": 13.2, "log10_rate_constant_per_second": {"r²SCAN+rVV10": [12.2, 12.4, 12.6], "rev-vdW-DF2": [11.6, 11.9, 12.2], "optB88-vdW": [11.4, 11.8, 12.1], "spread": [0.8, 0.6, 0.5]}}, "log10_rate_per_site_per_second_if_it_were_the_only_reaction": {"r²SCAN+rVV10": [4.1, 3.6, 3.0], "rev-vdW-DF2": [3.9, 3.3, 2.7], "optB88-vdW": [3.8, 3.1, 2.6], "spread": [0.3, 0.5, 0.4]}}, {"equation": "MoOCl₄ → its products* (Mo–Cl parted)", "note": "No barrier was found on the path to its product, so its rate is an upper limit.", "vibrations": "estimated", "log10_chance_that_a_colliding_molecule_reacts_before_it_leaves": {"r²SCAN+rVV10": [0.0, 0.0, 0.0], "rev-vdW-DF2": [0.0, 0.0, 0.0], "optB88-vdW": [0.0, 0.0, 0.0], "spread": [0.0, 0.0, 0.0]}, "log10_rate_per_site_per_second_if_it_were_the_only_reaction": {"r²SCAN+rVV10": [4.2, 4.1, 4.1], "rev-vdW-DF2": [4.2, 4.1, 4.1], "optB88-vdW": [4.2, 4.1, 4.1], "spread": [0.0, 0.0, 0.0]}}]}}, "run_times": ["annealing of the layer with the learned potential PET-MAD and D3(BJ), 2 runs (134 to 159 atoms): 499 to 557 s each on 16 vCPUs (AMD EPYC).", "search for the precursor's poses on the layer with the learned potential PET-MAD and D3(BJ), 2 runs (140 to 165 atoms): 810 to 811 s each on 16 vCPUs (AMD EPYC).", "search for the precursor's reaction in the layer with the learned potential PET-MAD and D3(BJ), 2 runs (140 to 165 atoms): 3,622 to 3,768 s each on 16 vCPUs (AMD EPYC).", "r²SCAN+rVV10 relaxation of a molecule in the DFT code, with the learned potential PET-MAD choosing the steps (6 atoms): 19 s on 8 vCPUs (AMD EPYC).", "r²SCAN+rVV10 single point of a molecule in the DFT code, with a search for lower electronic states (6 atoms): 23 s on 8 vCPUs (AMD EPYC).", "r²SCAN+rVV10 relaxation, with the learned potential PET-MAD choosing the steps, 15 runs (134 to 165 atoms): 113 to 2,107 s each on 16 vCPUs (AMD EPYC, Intel Xeon).", "anneals by molecular dynamics, and relaxations with a learned potential, and not DFT, 5 runs (140 to 165 atoms): 158 to 202 s each on one shared H100.", "r²SCAN+rVV10 single point, with a search for lower electronic states, 9 runs (134 to 165 atoms): 1,094 to 3,850 s each on 16 vCPUs (AMD EPYC, Intel Xeon).", "r²SCAN+rVV10 relaxation, with the learned potential PET-MAD choosing the steps, 3 runs (140 to 165 atoms): 419 to 784 s each on 32 vCPUs (AMD EPYC, Intel Xeon).", "r²SCAN+rVV10 single point, with a search for lower electronic states, 5 runs (140 to 165 atoms): 381 to 1,355 s each on 32 vCPUs (AMD EPYC, Intel Xeon).", "r²SCAN+rVV10 search for a saddle in the DFT code, with the learned potential PET-MAD choosing the steps, 4 runs (140 to 165 atoms): 807 to 5,870 s each on 16 vCPUs (AMD EPYC, Intel Xeon).", "r²SCAN+rVV10 search for a saddle in the DFT code, with the learned potential PET-MAD choosing the steps, 2 runs (140 to 165 atoms): 838 to 2,094 s each on 32 vCPUs (AMD EPYC).", "rev-vdW-DF2 single point, with a search for lower electronic states, 2 runs (134 to 159 atoms): 481 to 1,296 s each on 16 vCPUs (AMD EPYC, Intel Xeon).", "optB88-vdW single point, with a search for lower electronic states, 2 runs (134 to 159 atoms): 480 to 663 s each on 16 vCPUs (AMD EPYC, Intel Xeon).", "rev-vdW-DF2 single point of a molecule in the DFT code, with a search for lower electronic states (6 atoms): 56 s on 8 vCPUs (Intel Xeon).", "optB88-vdW single point of a molecule in the DFT code, with a search for lower electronic states (6 atoms): 19 s on 8 vCPUs (AMD EPYC).", "rev-vdW-DF2 single point, with a search for lower electronic states, 7 runs (140 to 165 atoms): 215 to 1,346 s each on 32 vCPUs (AMD EPYC, Intel Xeon).", "optB88-vdW single point, with a search for lower electronic states, 7 runs (140 to 165 atoms): 198 to 968 s each on 32 vCPUs (AMD EPYC, Intel Xeon)."]}